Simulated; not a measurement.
{"formula": "Y3Al5O12", "space_group": "Ia-3d", "property": "the elastic constants, and the bulk, shear and Young's moduli", "method": {"name": "small strains, starting from the crystal as relaxed in PBE", "program": "our DFT code", "run_in": "PBE", "as_run": ["Our DFT code strained the relaxed crystal, in PBE."], "in_general": "The cell is strained slightly along each independent direction, its atoms are relaxed, and the elastic constants are read from the stresses, in the ground state's own method and magnetic order. The moduli are Hill's means for a dense polycrystal at 0 K. They say how a perfect crystal gives at first, and nothing of when it yields or breaks. Our DFT code, VASP or ABINIT gives the forces and stresses, and our own scripts fit the constants to them. Outside our DFT code they also relax the atoms, and they correct VASP's stress for its cutoff."}, "notes": ["Our DFT code strained the relaxed crystal, in PBE."], "structure": {"cell": {"a": 12.109}, "sites": [["Y", "24c", 0.125, 0, 0.25], ["Al", "16a", 0, 0, 0], ["Al", "24d", 0.375, 0, 0.25], ["O", "96h", 0.0302, 0.0504, 0.6492]], "relaxed_in": "PBE", "starting_structure": "a measured one from the Crystallography Open Database"}, "values": {"bulk_modulus_in_GPa": 168, "shear_modulus_in_GPa": 102, "Young's_modulus_in_GPa": 255}, "notes_on_the_results": {"notes": ["Elastic constants in GPa (atoms relaxed under strains of about 1%): C₁₁ = 300, C₁₂ = 102, C₄₄ = 105.", "A polycrystal, by Hill's mean: bulk modulus 168 GPa, shear modulus 102 GPa, Young's modulus 255 GPa, Poisson's ratio 0.25."]}, "run_times": {"this_calculation": ["Our DFT code, PBE relaxation in a fixed cell for the elastic constants, 2 runs (80 atoms, 3×3×3 k-mesh, 5 steps): 21 to 23 s each on 16 vCPUs (AMD EPYC)."]}}